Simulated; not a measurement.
{"formula": "AcScTeO6", "space_group": "P312", "property": "effective masses", "method": {"name": "r²SCAN without spin–orbit coupling or phonons, as the bare bands' conductivity masses, averaged over each edge's carriers at 300 K", "program": "The DFT code and BoltzTraP2 26.3.1"}, "notes": ["A carrier's mass is the harmonic mean over directions.", "The distance to the next band is the least at one k-point, among the states within 0.1 eV of the edge.", "Spin–orbit coupling on its heavy atoms can change the masses markedly.", "The remaining notes are on the crystal's structure and ground state.", "The gap in r²SCAN is typically 20 to 30% too narrow, by our tests."], "caution": "Some of these results are doubtful; see the notes after them.", "structure": {"cell": {"a": 5.372, "c": 5.314}, "sites": [["Sc", "1a", 0, 0, 0], ["Ac", "1d", "1/3", "2/3", 0.5], ["Te", "1e", "2/3", "1/3", 0], ["O", "6l", 0.3576, 0.0529, 0.7934]], "relaxed_in": "r²SCAN", "starting_structure": "a calculated one from the Alexandria database"}, "values": {"electron_mass_mₑ": 0.57, "electron_masses_by_direction_mₑ": {"in the ab plane": 0.54, "along c": 0.62}, "electron_density_of_states_mass_mₑ": 0.55, "effective_density_of_conduction_states_at_300_K_per_cm3": 1e+19, "conduction_bottom_at": "Γ", "distance_to_the_next_conduction_band_eV": 2.44, "hole_mass_mₑ": 5.2, "hole_masses_by_direction_mₑ": {"in the ab plane": 6.5, "along c": 3.8}, "hole_density_of_states_mass_mₑ": 4.8, "effective_density_of_valence_states_at_300_K_per_cm3": 2.7e+20, "valence_top_at": "Γ", "distance_to_the_next_valence_band_eV": 0.12}, "ground_state": {"method": "r²SCAN", "program": "dft", "energy_above_hull_meV_per_atom": 0, "magnetic_order": "none"}, "notes_on_the_results": {"on_the_method": {"known_error": "We have no test on bands as narrow as its holes', whose masses depend strongly on the functional, and whose real carriers often hop as small polarons, while in our tests the electrons' masses of 12 semiconductors were 8% off HSE06's."}}, "run_times": {"this_property": ["r²SCAN single point with band energies, 3 runs (9 atoms, 81 k-points): from 10 s (bands at 42 k-points) to 34 s (bands at 65 k-points) on 4 vCPUs, summing to 62 s.", "r²SCAN single point with band energies, 2 runs (9 atoms, 81 k-points, bands at 320 k-points): 10 to 21 s each on 16 vCPUs.", "BoltzTraP2, band interpolation and Boltzmann transport (9 atoms, 4 bands, 247 irreducible k-points): 5 s on 4 vCPUs (Intel Xeon).", "Together these used 13 vCPU-minutes."]}}